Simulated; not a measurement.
{"formula": "TbFeO3", "space_group": "Pnma", "property": "lattice thermal conductivity", "of": {"temperature_K": 300}, "method": {"name": "the phonons' Boltzmann equation with three-phonon, four-phonon and isotope scattering but none by spins, and wave-like tunnelling between branches, on forces from r²SCAN+U", "program": "Our DFT code, phono3py 4.13 and FourPhonon 1.3, with our own scripts for the force constants", "known_error": "In our test of r²SCAN near 300 K on 44 crystals that are bonded in three dimensions, it lay typically 13% above single crystals' measured values and 50% above polycrystals', and one in ten was off by a factor of 2. None of those was a metal or a magnet, or held hydrogen."}, "notes": ["The conductivity is a mean over directions, for the perfect lattice as it is at 0 K, whether or not that survives to this temperature.", "The force constants were fitted to the forces in 70 randomly displaced supercells, with Born charges found by perturbation theory in our DFT code with PBEsol+U, on the crystal as relaxed in that, with a U of 3.5 eV on Fe.", "The forces are those of the antiferromagnetic state that was calculated, at 0 K. Heat that the spins carry is left out, and so is their scattering of phonons. That scattering would lower the lattice's part, above all where the spins are disordered. In our test at 300 K, MnF₂, MnO and MnTe, and NiO and Fe₂O₃ with a U, came out at 0.7 to 1.4 times their measured conductivities, but Cr₂O₃ at 3.4 times.", "The strongest bonds set the cubic forces' share, which says little of a loosely held atom.", "The carriers' medians are weighted by the heat that each mode carries, and that of the free path needn't be the product of the other two. These medians follow whichever modes still carry the heat, so more scattering can raise them.", "Branches are counted from the lowest at each wavevector.", "The phonons' mesh has 315 wavevectors, and a listed mode's share of the heat is that of all its equivalent wavevectors together. The modes nearest Γ also stand for the longer waves that the mesh misses, so their shares, and those of the lowest frequencies, depend on the mesh.", "Tunnelling between branches is in the conductivity, and is left out of the shares of the heat and of the medians.", "The 4f levels of Tb, which scatter phonons and hold heat in a real crystal, are left out.", "An element's sites are numbered in the order in which the structure lists them.", "The heat capacity and the diffusivity too are the vibrations' alone.", "Wavevectors q are in the reciprocal axes of the conventional cell.", "Our tests of these vibrations against measurement had no crystal with a partly filled 4f shell in the core.", "The remaining notes are on the crystal's structure and ground state.", "Tb is calculated as trivalent, with its 4f electrons held in the core, so their moment and levels are left out. Its PAW file is pslibrary's, regenerated with an added f projector that was set by agreement with VASP.", "Tb's filled 4f level can really lie above the anions' bands, and narrow the gap greatly.", "In our tests on oxides, the gap in r²SCAN with a U missed measured ones by 0.5 eV on average, and was about as often too wide as too narrow.", "r²SCAN+U can choose the wrong magnetic order, or give one to a crystal that really has none."], "values": {"conductivity_W_per_m_K": 5.7, "conductivity_by_axis_W_per_m_K": {"a": 5.6, "b": 5.6, "c": 6.0}, "isotopically_pure_conductivity_W_per_m_K": 5.8, "conductivity_in_100_nm_grains_W_per_m_K": 3.7, "conductivity_by_axis_within_one_100_nm_grain_W_per_m_K": {"a": 3.6, "b": 3.8, "c": 3.7}, "frequency_below_which_heat_is_carried_in_100_nm_grains_cm-1": {"50%": 77, "90%": 290}, "percent_of_heat_by_the_lowest_three_branches_in_100_nm_grains": 57, "lattice_thermal_diffusivity_mm2_per_s": 2.0, "isochoric_heat_capacity_MJ_per_m3_K": 2.91, "heat_carriers": {"median_free_path_nm": 52, "median_speed_km_per_s": 2.9, "median_lifetime_ps": 16, "percent_of_heat_capacity_that_carries_half_the_heat": 0.44}, "frequency_below_which_heat_is_carried_cm-1": {"50%": 62, "90%": 232}, "percent_of_heat_by_frequency_cm-1": {"0 to 50": 34, "50 to 100": 42, "100 to 150": 6, "150 to 200": 3, "200 to 250": 6, "250 to 300": 3, "300 to 350": 1, "over 350": 5}, "percent_of_heat_by_branch": {"1": 19, "2": 24, "3": 30, "4": 2, "5": 1, "6": 1, "7 to 60": 23}, "modes_that_carry_the_most_heat": [{"branch": 3, "at": "q = (0, 0, 1/9)", "equivalent_wavevectors": 2, "frequency_cm-1": 44, "speed_km_per_s": 6.0, "lifetime_ps": 64, "percent_of_heat": 7.6}, {"branch": 3, "at": "q = (1/7, 0, 0)", "equivalent_wavevectors": 2, "frequency_cm-1": 53, "speed_km_per_s": 5.8, "lifetime_ps": 32, "percent_of_heat": 4.6}, {"branch": 3, "at": "q = (0, 1/5, 1/9)", "equivalent_wavevectors": 4, "frequency_cm-1": 67, "speed_km_per_s": 5.2, "lifetime_ps": 20, "percent_of_heat": 3.9}, {"branch": 3, "at": "q = (1/7, 1/5, 0)", "equivalent_wavevectors": 4, "frequency_cm-1": 77, "speed_km_per_s": 5.4, "lifetime_ps": 19, "percent_of_heat": 3.9}, {"branch": 3, "at": "q = (1/7, 0, 1/9)", "equivalent_wavevectors": 4, "frequency_cm-1": 68, "speed_km_per_s": 5.6, "lifetime_ps": 14, "percent_of_heat": 3.0}, {"branch": 3, "at": "q = (0, 1/5, 0)", "equivalent_wavevectors": 2, "frequency_cm-1": 51, "speed_km_per_s": 5.4, "lifetime_ps": 23, "percent_of_heat": 3.0}, {"branch": 1, "at": "q = (1/7, 0, 1/9)", "equivalent_wavevectors": 4, "frequency_cm-1": 35, "speed_km_per_s": 2.9, "lifetime_ps": 46, "percent_of_heat": 2.7}, {"branch": 2, "at": "q = (1/7, 1/5, 1/9)", "equivalent_wavevectors": 8, "frequency_cm-1": 46, "speed_km_per_s": 3.0, "lifetime_ps": 23, "percent_of_heat": 2.5}], "heat_capacity_weighted_anharmonic_linewidth_percent_of_frequency": 2.4, "cubic_forces_at_classical_thermal_displacements_percent_of_harmonic": 14, "four_phonon_percent_of_heat_carrying_phonons_scattering": 9, "tunnelling_percent_of_conductivity": 8}, "structure": {"cell": {"a": 5.61, "b": 7.638, "c": 5.297}, "sites": [["Tb", "4c", 0.0681, 0.25, 0.4812], ["Fe", "4a", 0, 0, 0], ["O", "4c", 0.462, 0.25, 0.6096], ["O", "8d", 0.1967, 0.5566, 0.6942]], "relaxed_in": "r²SCAN+U (U = 2.5 eV on Fe)", "starting_structure": "a measured one from the Crystallography Open Database"}, "ground_state": {"method": "r²SCAN+U", "program": "our DFT code", "energy_above_hull_meV_per_atom": 0, "magnetic_order_without_4f_moments": "antiferromagnetic"}, "notes_on_the_results": {"notes": ["The conductivity would be 9% higher without four-phonon scattering, and unchanged in the relaxation-time approximation.", "Our own correction for the longest sound waves, which phono3py's mesh samples poorly, gives 17% of the conductivity.", "The grains' walls are taken to scatter every phonon. The conductivity in grains includes 0.46 W/(m K) of tunnelling, which was calculated again with the walls' scattering added to the modes' widths. The values by axis within one grain include tunnelling.", "Tunnelling isn't calculated again for the mean values without four-phonon scattering and with one isotope of each element, but is held at 0.46 W/(m K).", "By the fitted force constants, the lowest optical mode at Γ is 83 cm⁻¹, moving the atoms mostly along b, with 82% of its kinetic energy on Tb and 11% on O (10% on O2); and the lowest mode of the waves that double the cell, at q = (0, 1/2, 0), is 69 cm⁻¹, moving the atoms mostly along c, with 70% of its kinetic energy on Tb, 16% on Fe and 14% on O. A mode can be low because its atoms are heavy, so these shares needn't show which atom is held most loosely.", "A separate calculation of its harmonic spectrum, by frozen waves, found no imaginary mode at its own wavevectors."]}, "run_times": {"this_property": ["Drawing of randomly displaced supercells: 2 s on 4 vCPUs (AMD EPYC).", "Our DFT code, r²SCAN+U single point, 74 runs (spin-polarised): from 11 s (80 atoms, 4 k-points) to 60 s (100 atoms, 2×2×2 k-mesh) on 16 vCPUs (AMD EPYC), summing to 32 min.", "Our DFT code, PBEsol+U single point (20 atoms, 36 k-points, spin-polarised): 17 s on 4 vCPUs (AMD EPYC).", "Our DFT code, PBEsol+U single point (20 atoms, 180 k-points, spin-polarised): 24 s on 16 vCPUs (AMD EPYC).", "Our DFT code, PBEsol+U relaxation (20 atoms, 36 k-points, spin-polarised, 6 steps): 31 s on 16 vCPUs (AMD EPYC).", "Our DFT code, PBEsol+U single point with band energies, 2 runs (20 atoms, 180 k-points, spin-polarised): 22 s (bands at 5 k-points) and 40 s (bands at 102 k-points) on 16 vCPUs (AMD EPYC).", "Our DFT code, PBEsol+U DFPT permittivity and Born charges with their ground state (20 atoms, 72 k-points, 288-point k-mesh for the field's response in a reduced basis, spin-polarised): 4.1 min on 16 vCPUs (AMD EPYC).", "phono3py and FourPhonon, phonon Boltzmann transport with three-phonon scattering and randomly sampled four-phonon processes, after a fit of force constants to given forces (20 atoms, 315 three-phonon q-points): 5.5 min on 16 vCPUs (Intel Xeon).", "Together these used 12 vCPU-hours."]}}